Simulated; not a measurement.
{"formula": "La2NiPtC", "space_group": "P4/mmm", "property": "orbital make-up of the electronic states", "method": {"name": "r²SCAN, with Löwdin's projections of the states", "program": "our DFT code", "known_error": "In our tests on 61 crystals, our DFT code and VASP agreed within 0.05 eV on a centre and 1 point on a share nine times in ten, but another choice of orbitals often changes a share by 10 to 60% of itself, and typically moves a centre by 0.1 eV, or by 0.3 for an early metal's d and 0.7 for a metal's p."}, "notes": ["Our DFT code projects the states on free atoms' orbitals, made orthogonal by Löwdin's method, and our own script averages over energy, so counts and shares are approximate.", "A shell's centre is the mean energy of the middle 80% of its filled states, over all its element's atoms, and its marks are the means around their 10% and 90% points. Its count includes its share of the bonds, so a formally empty shell has one too.", "Energies are from the Fermi level, and states are counted down to −12 eV, or −17 for La 5d and C 2p. A shell may have gaps between its marks, so its centre is a mean and needn't be a level. Weight in a distant band can pull a mark far out, and the centre too.", "Densities of states are of both spins, and are converged to about 5%, except beside narrow peaks and in dips. Those at the Fermi level are averaged over about 0.1 eV, so beside a steep edge they take in its tail.", "The rest of the states lies in shells that aren't named, such as most elements' outer s, or in no orbital, as between the atoms. Most metals' empty p shells aren't projected on, so their neighbours' counts and shares take in part of that weight.", "The d shell of La is wide enough to take in part of the neighbours' states, so its weight in the filled states and at the Fermi level can be too high.", "The f shell of La is empty in the free atom, so its count is mixed in from other states, and its weight in the filled states and at the Fermi level depends much on the projection.", "These states are calculated without spin–orbit coupling, which would split Pt 5d."], "values": {"filled_shells": {"La 5d": {"electrons_per_atom": 2.0, "centre_eV": -2.74, "lower_mark_eV": -6.2, "upper_mark_eV": -0.4}, "La 4f": {"electrons_per_atom": 0.2, "centre_eV": -2.24, "lower_mark_eV": -4.5, "upper_mark_eV": -0.4}, "Ni 3d": {"electrons_per_atom": 8.6, "centre_eV": -2.45, "lower_mark_eV": -4.2, "upper_mark_eV": -1.3}, "Pt 5d": {"electrons_per_atom": 9.0, "centre_eV": -3.09, "lower_mark_eV": -3.7, "upper_mark_eV": -2.1}, "C 2p": {"electrons_per_atom": 3.3, "centre_eV": -3.09, "lower_mark_eV": -5.4, "upper_mark_eV": -0.9}}, "states_at_the_fermi_level_per_eV_per_atom": 0.47, "mean_states_per_eV_per_atom_in_ranges_from_the_fermi_level": {"−1.5 to 0 eV": 0.45, "−0.3 to 0 eV": 0.49, "0 to 0.3 eV": 0.44, "0 to 1.5 eV": 0.81}, "shares_at_the_fermi_level_percent": {"La 5d": 43, "Ni 3d": 21, "C 2p": 10, "Pt 5d": 5, "La 4f": 5, "the rest": 16}, "states_at_the_fermi_level_per_eV_per_atom_of_its_element": {"La 5d": 0.5, "La 4f": 0.057, "Ni 3d": 0.5, "Pt 5d": 0.13, "C 2p": 0.23}}, "structure": {"cell": {"a": 5.311, "c": 3.614}, "sites": [["La", "2e", 0, 0.5, 0.5], ["Ni", "1a", 0, 0, 0], ["Pt", "1c", 0.5, 0.5, 0], ["C", "1b", 0, 0, 0.5]], "relaxed_in": "r²SCAN", "starting_structure": "a calculated one from the Alexandria database"}, "ground_state": {"method": "r²SCAN", "program": "our DFT code", "energy_above_hull_meV_per_atom": 77, "magnetic_order": "none"}, "notes_on_the_results": {"notes": ["Within 1.5 eV of the Fermi level the density of states, per eV and atom and averaged over about 0.1 eV, is highest (1.10) at +1.20 eV. Within 1.5 eV of the Fermi level it is lowest (0.35) at −1.30 eV."]}, "run_times": {"this_property": ["Our DFT code, r²SCAN single point with density of states (5 atoms, 490 k-points, 3,042-point k-mesh for the density of states): 28 s on 4 vCPUs (AMD EPYC)."]}}